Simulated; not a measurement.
{"formula": "KClF6", "space_group": "R-3", "property": "lattice thermal conductivity", "of": {"temperature_K": 300}, "method": {"name": "the phonons' Boltzmann equation with three-phonon, four-phonon and isotope scattering, and wave-like tunnelling between branches, on forces from r²SCAN", "program": "The DFT code, phono3py 4.13 and FourPhonon 1.3, with our own scripts for the force constants", "known_error": "In our tests near 300 K, some in PBEsol, crystals that were too anharmonic for this method or had imaginary modes came out at 0.3 to 4 times the measured value."}, "notes": ["The crystal is taken as perfectly ordered, and any mixing of its elements on one kind of site, as in a solid solution, would usually lower the conductivity, and greatly if their masses differ widely.", "Wavevectors q are in the reciprocal axes of the conventional cell.", "The remaining notes are on the crystal's structure and ground state.", "The gap of a halide in r²SCAN is typically 25 to 35% too narrow, by our tests."], "caution": "Some of these results are doubtful; see the notes after them.", "structure": {"cell": {"a": 7.396, "c": 7.11}, "sites": [["K", "3a", 0, 0, 0], ["Cl", "3b", 0, 0, 0.5], ["F", "18f", 0.0651, 0.2205, 0.6488]], "relaxed_in": "r²SCAN", "starting_structure": "a calculated one from the Alexandria database"}, "values": {"conductivity_W_per_m_K": null}, "ground_state": {"method": "r²SCAN", "program": "dft", "energy_above_hull_meV_per_atom": 0, "magnetic_order": "none"}, "notes_on_the_results": {"notes": ["The conductivity isn't settled, since at 300 K the calculated widths of its phonons are on average 11.4% of their frequencies, and we trust this perturbation theory only up to 8%. Without four-phonon scattering, whose calculated rates are unsure once they are so high, the mean width would be 6.3%. The fitted force constants give no imaginary phonon.", "The solution itself came to 0.90 W/(m K), as a mean over directions. That and the figures below may be far off, and count as no values. In our tests, crystals that were too anharmonic mostly came out at 0.4 to 0.9 times their measured conductivities, but CuI at 4 times. The force constants were fitted to the forces in 170 randomly displaced supercells, with Born charges found by perturbation theory with r²SCAN.", "By direction, the solution came to 0.85 W/(m K) in the plane of a and b, and 1.00 along c.", "The heat capacity is 2.54 MJ/(m³ K). In displacements as large as classical thermal motion's, the cubic forces are 17% of the harmonic ones. The strongest bonds set that figure, which says little of a loosely held atom. Over all the modes, most of which carry little heat, the phonons' widths are on average 11.4% of their frequencies, and would be 6.3% without four-phonon scattering. Four-phonon collisions make 36% of the scattering of those that carry the heat.", "Half of the heat is carried by phonons below 67 cm⁻¹, and nine tenths below 671, in a spectrum that reaches 710 and whose widest gap runs from 383 to 531. Half is carried by free paths of over 2.3 nm, in modes that hold 2.9% of the heat capacity. Half is carried by phonons that are faster than 2.1 km/s, and half by those that live longer than 1.1 ps. These medians follow whichever modes still carry the heat, so more scattering can raise them.", "By frequency, in steps of 100 cm⁻¹ from zero, the shares of the heat are 59, 4, 2, 1, 0, 8 and 26%. By branch, counted from the lowest at each wavevector, the first 6 carry 18, 16, 18, 3, 2 and 1%, and the other 18 together 42%.", "These are the 8 modes with the largest shares of the heat on this mesh of 1,323 wavevectors, each with its number of equivalent wavevectors, its frequency, speed and lifetime, and their joint share: branch 3 at q = (1/7, 0, 1/9), ×6, 32 cm⁻¹, 3.4 km/s, 3.9 ps, 2.0%; branch 1 at q = (1/7, 0, 0), ×6, 12 cm⁻¹, 1.7 km/s, 12 ps, 2.0%; branch 3 at q = (1/7, 0, 0), ×6, 25 cm⁻¹, 3.4 km/s, 2.5 ps, 1.6%; branch 1 at q = (0, 0, 1/9), ×2, 11 cm⁻¹, 2.1 km/s, 28 ps, 1.6%; branch 2 at q = (0, 0, 1/9), ×2, 11 cm⁻¹, 2.1 km/s, 28 ps, 1.6%; branch 3 at q = (0, 0, 1/9), ×2, 22 cm⁻¹, 4.1 km/s, 7.0 ps, 1.5%; branch 3 at q = (0, 1/7, 1/9), ×6, 28 cm⁻¹, 3.0 km/s, 2.8 ps, 1.2%; branch 3 at q = (1/7, 0, 2/9), ×6, 46 cm⁻¹, 3.1 km/s, 2.5 ps, 0.9%. The modes nearest Γ also stand for the longer waves that the mesh misses, so their shares, and those of the lowest frequencies, depend on the mesh. The four-phonon rates are sampled at random, so the lifetime and share of a mode that is scattered mostly that way can be far off.", "It would be 51% higher without four-phonon scattering, 5% higher with one isotope of each element, and the same by relaxation times. Tunnelling between modes gives 35% of it, or 0.32 W/(m K), which is left out of the shares of the heat above. Our own correction for the longest sound waves, which phono3py's mesh samples poorly, gives 4% of the conductivity. In grains of 100 nm, whose walls scatter every phonon, it is 0.87 W/(m K), or 97% as much. That includes 0.32 W/(m K) of tunnelling, which was calculated again with the walls' scattering added to the modes' widths. Of the heat in those grains, tunnelling aside, half is carried below 70 cm⁻¹ and nine tenths below 672, and the lowest three branches carry 51%. With tunnelling, the conductivity within such a grain is 0.83 W/(m K) along a, 0.83 along b and 0.95 along c. Tunnelling isn't calculated again for the mean values without four-phonon scattering and with one isotope of each element, but is held at 0.32 W/(m K).", "By the fitted force constants, the lowest optical mode at Γ is 69 cm⁻¹, moving the atoms mostly perpendicular to c, with 100% of its kinetic energy on F; and the lowest mode of the waves that double the cell, at q = (0, 1/2, 1), is 44 cm⁻¹, moving the atoms mostly along c, with 57% of its kinetic energy on F, 26% on K and 17% on Cl. A mode can be low because its atoms are heavy, so these shares needn't show which atom is held most loosely.", "At 300 K its phonons are strongly damped. Heat then also shifts their frequencies, which is left out, and can change the value by a third or more.", "A separate calculation of its harmonic spectrum, by frozen waves, found no imaginary mode at its own wavevectors."]}, "run_times": {"this_property": ["Drawing of randomly displaced supercells: 2 s on 4 vCPUs (AMD EPYC).", "r²SCAN single point, 174 runs: from 9 s (24 atoms, 2×2×2 k-mesh) to 38 s (40 atoms, 12 k-points) on 4 vCPUs (Intel Xeon), summing to 53 min.", "r²SCAN DFPT permittivity and Born charges with their ground state (8 atoms, 100 k-points, further k-points of its own for the field's response): 7 s on 16 vCPUs (Intel Xeon).", "phono3py and FourPhonon, phonon Boltzmann transport with three-phonon scattering and randomly sampled four-phonon processes, after a fit of force constants to given forces (8 atoms, 1,323 three-phonon q-points): 3.7 min on 16 vCPUs (AMD EPYC).", "Together these used 4.6 vCPU-hours."]}}